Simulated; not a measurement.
{"formula": "K2PuBr4Cl2", "space_group": "C2/m", "property": "electric field gradients and quadrupole couplings", "method": {"name": "r²SCAN+U (U = 1 eV on Pu)", "program": "dft", "known_error": "In our tests on 74 crystals, none a known magnet or with a U, 83 quadrupole couplings lay typically 10% from the measured ones, but small ones can be far off, and in four salts with nearly degenerate d orbitals Fe's Mössbauer splittings were mostly 1.6 to 3 times too large."}, "notes": ["The gradients are for atoms at rest. Vzz is the tensor's principal value of largest size. A coupling is the size of eQVzz/h, for the isotope's tabulated quadrupole moment Q (Stone, IAEA, INDC(NDS)-0833, 2021).", "Spin–orbit coupling is left out, which can move the gradients at and beside Pu. In our tests it moved some heavy elements' by next to nothing, and Bi's in Bi₂Se₃ by over half.", "The gradients are those of the magnetic state, whose order, uneven filling of the orbitals or slight distortion can give a site a gradient or an asymmetry that the structure's symmetry forbids. Where it makes a site's atoms differ, the largest is given. An NQR line leaves out the hyperfine field of that order, which would split it.", "The remaining notes are on the crystal's structure and ground state.", "r²SCAN+U can choose the wrong magnetic order, or give one to a crystal that really has none."], "caution": "The crystal's structure or ground state is in some doubt; see the notes after the results.", "values": {"sites": {"K": {"Vzz_1e21_V_per_m2": -1.03, "asymmetry": 0.17, "isotope": "39K", "quadrupole_coupling_size_MHz": 1.5, "highest_NQR_line_MHz": 0.755}, "Pu": {"Vzz_1e21_V_per_m2": null}, "Br": {"Vzz_1e21_V_per_m2": 9.67, "asymmetry": 0.41, "isotope": "79Br", "quadrupole_coupling_size_MHz": 72.2, "highest_NQR_line_MHz": 37.1}, "Cl": {"Vzz_1e21_V_per_m2": 4.07, "asymmetry": 0.03, "Vzz_axis": "towards a neighbouring Pu", "isotope": "35Cl", "quadrupole_coupling_size_MHz": 8.04, "highest_NQR_line_MHz": 4.02}}}, "structure": {"cell": {"a": 13.025, "b": 7.58, "c": 7.803, "beta": 127.18}, "sites": [["K", "4i", 0.2457, 0, 0.75], ["Pu", "2a", 0, 0, 0], ["Br", "8j", 0.0463, 0.2519, 0.2953], ["Cl", "4i", 0.2395, 0, 0.1458]], "relaxed_in": "r²SCAN+U (U = 1 eV on Pu)", "starting_structure": "a calculated one from the Alexandria database"}, "ground_state": {"method": "r²SCAN+U", "program": "dft", "energy_above_hull_meV_per_atom": 20, "magnetic_order": "antiferromagnetic"}, "notes_on_the_results": {"notes": ["In 10²¹ V/m², Vzz comes out as −27.2 (asymmetry 0.47) at Pu. That isn't given as a value, since the f shell may be partly filled, and this calculation can't be relied on for which of its orbitals are filled.", "By Löwdin's projections, Cl's p orbital along the axis of Vzz holds 1.75 electrons, and the two across it 1.85 each on average. These counts move charge from anions to cations, so they compare only between sites with like neighbours, and to about 0.03 electron. In our tests an imbalance of under 0.2 electron followed the gradient poorly.", "The remaining notes are on the crystal's structure and ground state.", "The ground state's moments on plutonium are the spins alone, without the orbital moments that spin–orbit coupling brings. The real moments on plutonium, and their order, may be quite different, or they may vanish.", "The spins lie 7.5 Å or more apart and hardly couple, so they would be paramagnetic at all but the lowest temperatures.", "The electrons with a U may settle in several states, and this is the lowest that a search found in this cell."]}, "run_times": {"this_property": ["r²SCAN+U single point with electric field gradients (18 atoms, 64 k-points, spin-polarised): 72 s on 16 vCPUs (AMD EPYC).", "r²SCAN+U single point (18 atoms, 64 k-points, spin-polarised): 1.7 min on 16 vCPUs (Intel Xeon).", "Together these used 47 vCPU-minutes."]}}